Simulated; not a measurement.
{"formula": "Sr11In7", "space_group": "Fm-3m", "property": "surface energy and work function", "of": {"face": "(1 1 0)", "termination": "2 In, with 2 Sr at 0.51 Å and 5 Sr at 1.44 Å beneath it as cut"}, "method": {"name": "r²SCAN on a slab", "program": "dft"}, "notes": ["The cut isn't flat, but goes round some atoms.", "The cut breaks 15.2 Sr–Sr (4.00 to 4.34 Å) and 12.5 Sr–In (3.43 to 3.90 Å) bonds per nm², for the two new faces together.", "The slab is bare and stoichiometric. A learned potential (PET-OMat) chose its cut and starting positions, from which r²SCAN relaxed it."], "caution": "Some of these results are doubtful; see the notes after them.", "structure": {"cell": {"a": 17.815}, "sites": [["Sr", "4a", 0, 0, 0], ["Sr", "4b", 0.5, 0.5, 0.5], ["Sr", "32f", 0.3705, 0.3705, 0.3705], ["Sr", "48h", 0, 0.1677, 0.1677], ["In", "24e", 0.2813, 0, 0], ["In", "32f", 0.19, 0.19, 0.19]], "relaxed_in": "r²SCAN", "starting_structure": "a calculated one from the Materials Project", "slab": {"atoms": 72, "thickness_A": 12.6, "surface_cell": {"a": 12.6, "b": 17.8, "gamma": 90.0}}}, "values": {"surface_energy_J_per_m2": null, "work_function_eV": null}, "ground_state": {"method": "r²SCAN", "program": "dft", "energy_above_hull_meV_per_atom": 11, "magnetic_order": "antiferromagnetic"}, "notes_on_the_results": {"notes": ["More than 3.5 Å below the face, neighbouring atoms move 1.5 Å against each other as the slab relaxes, so it may no longer be a piece of this crystal. So its figures are unreliable, and none is given as a value.", "The remaining notes are on the crystal's structure and ground state.", "DFT often gives a metal weak moments that the real one lacks, so this one's may not be real."], "on_the_method": {"known_error": "None applies, since it gives no value."}}, "run_times": {"this_property": ["The learned potential PET-OMat, first guess at the structure, which DFT may not use (72 atoms): 13 s on 4 vCPUs (AMD EPYC).", "The learned potential PET-OMat, screening and relaxations of candidate slabs, 3 runs (at most 96 atoms): from 54 s (1 face) to 2.3 min (3 faces) on 16 vCPUs (AMD EPYC), summing to 4.6 min.", "r²SCAN relaxation in a fixed cell, 4 runs (72 atoms, 6 k-points, spin-polarised, cell with vacuum): from 6.7 min (5 steps) to 10 min (6 steps) on 32 vCPUs (AMD EPYC), summing to 35 min.", "r²SCAN relaxation in a fixed cell, 5 runs (72 atoms, 9 k-points, spin-polarised, cell with vacuum): from 5.2 min (5 steps) to 18 min (9 steps) on 16 vCPUs (AMD EPYC), summing to 49 min.", "r²SCAN single point, 9 runs (72 atoms, spin-polarised): from 3.9 min (100 k-points) to 21 min (25 k-points, cell with vacuum) on 16 vCPUs (AMD EPYC), summing to 1.7 h.", "Together these used 60 vCPU-hours.", "These runs were for 6 cuts of its faces together."]}}